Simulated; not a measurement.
{"property": "hyperfine couplings of a paramagnetic defect, as ESR and ENDOR would see them", "host": "zinc-blende GaAs", "formula": "GaAs", "defect": "Be on a site of Ga next to a vacancy of Ga", "symbol": "Be_Ga–v_Ga", "charge": -1, "spin_S": "3/2", "method": "Every coupling is calculated by DFT, and not measured, in the plane-wave PAW program VASP 6.6.1 (a patched build), with the tensors as in Szász, Hornos, Marsman and Gali (Phys. Rev. B 88, 075202). Each is under its method's name: the screened hybrid HSE06; DD-PBE0, an unscreened hybrid with a share of 1/ε∞ = 0.086 of exact exchange (with ε∞ from r²SCAN in our DFT code); the meta-GGA r²SCAN; or the GGA PBEsol. With less exact exchange a trapped carrier tends to spread further. The cell has 216 sites, on r²SCAN's lattice from our DFT code, with one mean-value k-point, a cutoff of 400 eV and the PAW files As_GW, Be_sv and Ga_GW. The starting structure and the spin came from an earlier search over sites, shapes and spins, in r²SCAN and HSE06 in our DFT code. HSE06 relaxed it at that spin, aiming at forces under 0.05 eV/Å. Each method was then made self-consistent at that one structure and spin, from HSE06's orbitals. To show the one k-point's error, which is probably smaller in the hybrids, PBEsol was also run on a 2×2×2 Monkhorst–Pack mesh. It leaves out the frozen core's polarisation at As and Ga. No quadrupole coupling is given for Ga, as the field gradient there depends too much on the PAW file or on spin–orbit coupling. No zero-field splitting is given, since this method can't give one for spins on heavier atoms or on separate anions. The calculation is scalar-relativistic, with no spin–orbit coupling, and so has no g shift and no orbital term. It has no vibrations either. Nuclear spins, moments and abundances are from EasySpin's table, after Stone (IAEA INDC(NDS)-0658 and 0650).", "lab_check": "For nuclei other than transition-metal guests' own, the method passed its check against 73 measured couplings of 45 centres: HSE06's median error in a coupling's size was 7%, with 65 within 30%. DD-PBE0's was 7%, r²SCAN's 10% and PBEsol's 19%. HSE06's median error in 16 measured quadrupole couplings' sizes was 8%, and 58 of 71 centres had the point group of their source's model. Signs weren't checked, and many of the measured values were read from abstracts or from others' tables. Another 8 measured centres have no finished calculation.", "known_error": "In tests in HSE06 on a few centres, the largest coupling of the atom with the most spin changed by up to 7% in a cell twice as large (5 centres, in SiC, AlN, Si₃N₄ and HfO₂), by up to 3% with a higher cutoff and finer grids (9 centres), and by under 1% when relaxed further (10). In the first two of those tests, weaker couplings changed by up to 11% and 6%. All of those were at the Γ point. For five more centres in smaller cells of InGaZnO₄, In₂O₃ and ZnO, three of them at a mean-value point, the higher cutoff and finer grids changed none by over 4%. In narrower gaps the spin reaches further, and the errors are larger: for Se⁺ in Si, in PBEsol, 512 sites on a mesh changed the nearest Si's coupling by about 20%, and a weaker one by over a factor of two. Each PAW file was tested on a few small radicals or free ions, against all-electron X2C in PySCF in the same functional, with the coupling's operator by our own code. Each isotope below has VASP's error in a for the worst test with s-like spin, and for the worst with pure p or d spin, whose a comes from polarisation alone, where there was such a test. Those errors are percentages of the all-electron HSE06 value, and a positive one lies on the side away from zero. With p or d spin, much of r²SCAN's and PBEsol's difference from HSE06 in a is this error in the core's treatment, so b and the atoms' spins compare the functionals more fairly. The field gradients weren't tested in that way. Quadrupole couplings of B, Zn, Ga, Ge and In may be somewhat off. Searching 61 defects again, with three times the random moves, found a lower state at 7 of their 183 stable charges (4%).", "definitions": "Couplings are for H = S·A·I, with the state's whole spin S, and include the sign of the isotope's magnetic moment. The isotropic part a is the contact term. The axial part b is half of the dipolar principal value of largest size, so an axial tensor has a + 2b along its axis and a − b across it. At g = 2, 28.0 MHz splits a line by 1 mT. Vzz is the electric field gradient's principal value of largest size, and η is |Vxx − Vyy|/|Vzz|. In the methods other than HSE06, b and Vzz are from the principal values whose axes lie nearest to HSE06's. An atom's spin is the net spin, in electrons, of all the space that is nearer to it than to any other atom, so a vacancy's is shared among its neighbours. The parts by angular momentum are those within its PAW sphere, which misses much of a diffuse orbital and can take in some of a neighbour's. Places are in Å from the defect's middle. They and the axes are in the Cartesian frame of the primitive cell below. A small v is a vacancy.", "notes": ["Another state, with Sz = 1/2, was relaxed too, and in HSE06 lies 0.03 eV above this one. That one has opposed spins, and so is a mixture of spin states, whose own energies usually lie further apart.", "In PBEsol on the mesh a level is partly filled, or a filled one lies above an empty one, so there the state isn't a gapped ground state at this spin.", "The quadrupole coupling of Be may be somewhat too large, through its PAW file.", "In r²SCAN the a of Be is a little rough. "], "structure_in_HSE06": {"in_words": "One Be lies on a 4-fold site of Ga, with 4 As at 2.27 to 2.30 Å. A 4-fold site of Ga is empty, 4.03 Å from the Be.", "atoms_as_element_x_y_z_spin": ["Be -1.42 -0.03 -1.42 0.03", "As 2.72 1.30 2.72 0.34", "As -2.74 -1.30 -0.09 0.00", "As -0.09 -1.30 -2.74 0.00", "As -0.16 1.39 -0.16 0.68", "As 2.75 -1.30 0.10 0.43", "As 0.10 -1.30 2.75 0.43", "As -2.72 1.35 -2.72 0.04"]}, "spin_on_all_atoms_by_element": {"HSE06": {"As": 2.62, "Be": 0.03, "Ga": 0.35}, "DD-PBE0": {"As": 2.56, "Be": 0.03, "Ga": 0.41}, "r²SCAN": {"As": 2.61, "Be": 0.02, "Ga": 0.37}, "PBEsol": {"As": 2.49, "Be": 0.03, "Ga": 0.48}, "PBEsol on the mesh": {"As": 2.48, "Be": 0.03, "Ga": 0.49}}, "isotopes": {"⁹Be": {"I": "3/2", "γ/2π_MHz/T": -5.983, "Q_barn": 0.0529, "natural_abundance_percent": 100.0, "tests_on_radicals": {"with s-like spin": {"all_electron_a_in_HSE06_MHz": -180, "VASP's_error_percent": {"HSE06": 0, "r²SCAN": -8, "PBEsol": 1}}, "VASP's_error_in_b_in_HSE06_percent": -4}}, "⁷⁵As": {"I": "3/2", "γ/2π_MHz/T": 7.315, "Q_barn": 0.314, "natural_abundance_percent": 100.0, "tests_on_radicals": {"with s-like spin": {"all_electron_a_in_HSE06_MHz": 1127, "VASP's_error_percent": {"HSE06": 2, "r²SCAN": -3, "PBEsol": 3}}, "with pure p spin": {"all_electron_a_in_HSE06_MHz": -25.0, "VASP's_error_percent": {"HSE06": 43, "r²SCAN": 218, "PBEsol": -30}}, "VASP's_error_in_b_in_HSE06_percent": 1}}, "⁶⁹Ga": {"I": "3/2", "γ/2π_MHz/T": 10.248, "Q_barn": 0.171, "natural_abundance_percent": 60.108, "tests_on_radicals": {"with s-like spin": {"all_electron_a_in_HSE06_MHz": 1783, "VASP's_error_percent": {"HSE06": 1, "r²SCAN": -4, "PBEsol": 1}}, "with pure p spin": {"all_electron_a_in_HSE06_MHz": -310, "VASP's_error_percent": {"HSE06": 6, "r²SCAN": 39, "PBEsol": 2}}, "VASP's_error_in_b_in_HSE06_percent": 3}}}, "about_the_shells": "No symmetry was imposed on the runs. The approximate point group has those of the crystal's operations that keep the nearby atoms within 0.07 Å (0.2 Å in a flexible network, if its bonds match), and the main spins and their couplings within 15%, in HSE06 or on a mesh if one was run. Spins and tensors are averaged over it, since the supercell and its k-point often have less symmetry than the defect. Where they split like nuclei by more than that, the group found is too low. A shell is the nuclei of one element that lie about as far from the defect's middle and whose principal values match within about 5% of the largest, by symmetry or by chance. Its values are their mean, and its place, neighbours and axis are those of one of them. Only the defect's own atoms, those with the most spin and the most strongly coupled are given, and none that lies nearly as close to the defect's image in the next cell. The values are for one frozen structure, whose spin can be gathered on fewer atoms than ESR finds. A real centre that hops or tunnels between like distortions shows their average, and one on another of the host's sites may differ.", "approximate_point_group": "Cs", "shells": [{"nucleus": "⁹Be", "count": 1, "role": "the defect's own", "place_Å": "-1.42 -0.03 -1.42", "from_the_nearest_atom_with_the_most_spin_Å": 2.28, "neighbours": "4 As at 2.27 to 2.30 Å", "spin_on_each_atom": {"HSE06": 0.026, "DD-PBE0": 0.028, "r²SCAN": 0.024, "PBEsol": 0.031, "PBEsol on the mesh": 0.03}, "spin_in_its_sphere_in_HSE06": {"s": -0.001, "p": 0.004}, "isotropic_a_MHz": {"HSE06": 0.42, "DD-PBE0": 0.34, "r²SCAN": 0.68, "PBEsol": 0.21, "PBEsol on the mesh": 0.14}, "axial_b_MHz": {"HSE06": -0.23, "DD-PBE0": -0.22, "r²SCAN": -0.22, "PBEsol": -0.2, "PBEsol on the mesh": -0.19}, "principal_values_in_HSE06_MHz": [0.7, 0.6, -0.04], "axis_of_b_in_HSE06": "0.57 0.59 0.57", "quadrupole_coupling_eQVzz/h_MHz": {"HSE06": 0.18, "DD-PBE0": 0.19, "r²SCAN": 0.18, "PBEsol": 0.19, "PBEsol on the mesh": 0.18}}, {"nucleus": "⁷⁵As", "count": 2, "place_Å": "2.75 -1.30 0.10", "from_the_nearest_atom_with_the_most_spin_Å": 3.97, "neighbours": "3 Ga at 2.45 to 2.47 Å", "spin_on_each_atom": {"HSE06": 0.429, "DD-PBE0": 0.36, "r²SCAN": 0.375, "PBEsol": 0.301, "PBEsol on the mesh": 0.312}, "spin_in_its_sphere_in_HSE06": {"s": 0.022, "p": 0.214}, "isotropic_a_MHz": {"HSE06": 139, "DD-PBE0": 112, "r²SCAN": 128, "PBEsol": 102, "PBEsol on the mesh": 105}, "axial_b_MHz": {"HSE06": 45.6, "DD-PBE0": 37.1, "r²SCAN": 39.7, "PBEsol": 29.7, "PBEsol on the mesh": 31.0}, "principal_values_in_HSE06_MHz": [230, 94.4, 91.5], "axis_of_b_in_HSE06": "-0.52 0.57 0.63", "quadrupole_coupling_eQVzz/h_MHz": {"HSE06": 69.8, "DD-PBE0": 43.0, "r²SCAN": 44.6, "PBEsol": 23.0, "PBEsol on the mesh": 30.8}, "η_in_HSE06": 0.06}, {"nucleus": "⁷⁵As", "count": 1, "place_Å": "2.72 1.30 2.72", "from_the_nearest_atom_with_the_most_spin_Å": 4.07, "neighbours": "3 Ga at 2.45 to 2.46 Å", "spin_on_each_atom": {"HSE06": 0.341, "DD-PBE0": 0.288, "r²SCAN": 0.296, "PBEsol": 0.241, "PBEsol on the mesh": 0.252}, "spin_in_its_sphere_in_HSE06": {"s": 0.022, "p": 0.17, "d": 0.001}, "isotropic_a_MHz": {"HSE06": 152, "DD-PBE0": 119, "r²SCAN": 136, "PBEsol": 103, "PBEsol on the mesh": 111}, "axial_b_MHz": {"HSE06": 36.2, "DD-PBE0": 29.4, "r²SCAN": 31.1, "PBEsol": 23.4, "PBEsol on the mesh": 24.6}, "principal_values_in_HSE06_MHz": [224, 117, 114], "axis_of_b_in_HSE06": "0.54 0.64 0.54", "quadrupole_coupling_eQVzz/h_MHz": {"HSE06": 48.2, "DD-PBE0": 29.4, "r²SCAN": 28.7, "PBEsol": 16.3, "PBEsol on the mesh": 20.2}, "η_in_HSE06": 0.13}, {"nucleus": "⁷⁵As", "count": 1, "role": "the one with the most spin in HSE06", "place_Å": "-0.16 1.39 -0.16", "neighbours": "1 Be at 2.28 Å and 2 Ga at 2.44 Å", "spin_on_each_atom": {"HSE06": 0.68, "DD-PBE0": 0.627, "r²SCAN": 0.66, "PBEsol": 0.568, "PBEsol on the mesh": 0.542}, "spin_in_its_sphere_in_HSE06": {"s": 0.013, "p": 0.333}, "isotropic_a_MHz": {"HSE06": 50.8, "DD-PBE0": 36.1, "r²SCAN": 48.5, "PBEsol": 40.5, "PBEsol on the mesh": 40.4}, "axial_b_MHz": {"HSE06": 71.8, "DD-PBE0": 66.0, "r²SCAN": 70.2, "PBEsol": 59.1, "PBEsol on the mesh": 56.1}, "principal_values_in_HSE06_MHz": [194, -21.3, -20.7], "axis_of_b_in_HSE06": "0.62 -0.49 0.62", "quadrupole_coupling_eQVzz/h_MHz": {"HSE06": 143, "DD-PBE0": 128, "r²SCAN": 132, "PBEsol": 114, "PBEsol on the mesh": 90.7}, "η_in_HSE06": 0.57}, {"nucleus": "⁷⁵As", "count": 1, "place_Å": "-2.72 1.35 -2.72", "from_the_nearest_atom_with_the_most_spin_Å": 3.63, "neighbours": "1 Be at 2.30 Å and 3 Ga at 2.45 to 2.46 Å", "spin_on_each_atom": {"HSE06": 0.041, "DD-PBE0": 0.045, "r²SCAN": 0.044, "PBEsol": 0.048, "PBEsol on the mesh": 0.052}, "spin_in_its_sphere_in_HSE06": {"s": 0.006, "p": 0.02, "d": 0.001}, "isotropic_a_MHz": {"HSE06": 40.7, "DD-PBE0": 39.2, "r²SCAN": 43.9, "PBEsol": 39.2, "PBEsol on the mesh": 35.0}, "axial_b_MHz": {"HSE06": 4.8, "DD-PBE0": 5.2, "r²SCAN": 5.31, "PBEsol": 5.34, "PBEsol on the mesh": 5.86}, "principal_values_in_HSE06_MHz": [50.3, 36.4, 35.4], "axis_of_b_in_HSE06": "0.65 -0.39 0.65", "quadrupole_coupling_eQVzz/h_MHz": {"HSE06": -46.5, "DD-PBE0": -41.2, "r²SCAN": -44.6, "PBEsol": -38.5, "PBEsol on the mesh": -45.5}, "η_in_HSE06": 0.15}, {"nucleus": "⁶⁹Ga", "count": 1, "place_Å": "-4.20 0.05 -4.20", "from_the_nearest_atom_with_the_most_spin_Å": 5.87, "neighbours": "4 As at 2.46 to 2.47 Å", "spin_on_each_atom": {"HSE06": 0.023, "DD-PBE0": 0.025, "r²SCAN": 0.025, "PBEsol": 0.026, "PBEsol on the mesh": 0.024}, "spin_in_its_sphere_in_HSE06": {"s": 0.005, "p": 0.015, "d": 0.001}, "isotropic_a_MHz": {"HSE06": 24.1, "DD-PBE0": 25.0, "r²SCAN": 25.6, "PBEsol": 26.6, "PBEsol on the mesh": 22.4}, "axial_b_MHz": {"HSE06": 2.16, "DD-PBE0": 2.31, "r²SCAN": 2.47, "PBEsol": 2.38, "PBEsol on the mesh": 2.1}, "principal_values_in_HSE06_MHz": [28.4, 22.0, 21.9], "axis_of_b_in_HSE06": "0.51 0.69 0.51"}, {"nucleus": "⁷⁵As", "count": 2, "place_Å": "0.00 4.27 -2.83", "from_the_nearest_atom_with_the_most_spin_Å": 3.93, "neighbours": "4 Ga at 2.45 to 2.47 Å", "spin_on_each_atom": {"HSE06": 0.034, "DD-PBE0": 0.036, "r²SCAN": 0.035, "PBEsol": 0.037, "PBEsol on the mesh": 0.042}, "spin_in_its_sphere_in_HSE06": {"s": 0.002, "p": 0.018}, "isotropic_a_MHz": {"HSE06": 15.2, "DD-PBE0": 14.5, "r²SCAN": 16.4, "PBEsol": 15.6, "PBEsol on the mesh": 12.5}, "axial_b_MHz": {"HSE06": 4.21, "DD-PBE0": 4.39, "r²SCAN": 4.48, "PBEsol": 4.33, "PBEsol on the mesh": 4.96}, "principal_values_in_HSE06_MHz": [23.6, 11.2, 10.7], "axis_of_b_in_HSE06": "0.45 -0.62 0.65", "quadrupole_coupling_eQVzz/h_MHz": {"HSE06": 9.49, "DD-PBE0": 10.8, "r²SCAN": 9.78, "PBEsol": 11.7, "PBEsol on the mesh": 8.58}, "η_in_HSE06": 0.92}, {"nucleus": "⁶⁹Ga", "count": 2, "place_Å": "1.39 2.82 -1.39", "from_the_nearest_atom_with_the_most_spin_Å": 2.44, "neighbours": "4 As at 2.44 to 2.47 Å", "spin_on_each_atom": {"HSE06": 0.012, "DD-PBE0": 0.015, "r²SCAN": 0.011, "PBEsol": 0.018, "PBEsol on the mesh": 0.018}, "spin_in_its_sphere_in_HSE06": {"s": -0.004, "p": -0.003, "d": 0.01}, "isotropic_a_MHz": {"HSE06": -20.7, "DD-PBE0": -17.3, "r²SCAN": -16.6, "PBEsol": -13.6, "PBEsol on the mesh": -12.0}, "axial_b_MHz": {"HSE06": 0.88, "DD-PBE0": 0.96, "r²SCAN": 0.84, "PBEsol": 0.96, "PBEsol on the mesh": 0.95}, "principal_values_in_HSE06_MHz": [-22.2, -21.1, -19.0], "axis_of_b_in_HSE06": "0.80 0.51 -0.32"}], "agreement_between_methods": {"about": "Each is against HSE06. The overlap is 1 − Σ|s − s′|/Σ(|s| + |s′|) over all atoms, and is 1 where their spins are the same. The counts and the mean are over the shells above that have a principal value of 5 MHz or more in HSE06, and the mean is of the changes' sizes, in the principal value whose axis lies nearest to that of HSE06's largest.", "DD-PBE0": {"overlap_of_the_atoms'_spins": 0.92, "shells_with_the_same_sign_of_a": "7 of 7", "same_strongest_shell": true, "mean_change_in_the_largest_principal_value_percent": 11}, "r²SCAN": {"overlap_of_the_atoms'_spins": 0.94, "shells_with_the_same_sign_of_a": "7 of 7", "same_strongest_shell": true, "mean_change_in_the_largest_principal_value_percent": 9}, "PBEsol": {"overlap_of_the_atoms'_spins": 0.84, "shells_with_the_same_sign_of_a": "7 of 7", "same_strongest_shell": true, "mean_change_in_the_largest_principal_value_percent": 18}}, "host_crystal": {"space_group": "F-43m", "primitive_cell_Å": ["2.8340 -2.8341 0.0000", "-2.8340 0.0000 -2.8340", "2.8340 2.8341 0.0000"], "supercell_matrix": [[3, 6, 3], [3, 0, 3], [3, 0, -3]], "nearest_image_Å": 17}, "run_times": ["a rough start in PBEsol or PBEsol+U, an HSE06 relaxation, and the couplings in HSE06 and then in the three other methods, and in PBEsol on a mesh, in VASP (215 atoms): 18,666 s on 32 vCPUs (Intel Xeon).", "a rough start in PBEsol or PBEsol+U and an HSE06 relaxation of the other state, in VASP (215 atoms): 11,105 s on 32 vCPUs (AMD EPYC)."]}